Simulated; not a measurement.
{"material": "amorphous Si₇₈P₂₂ oxide", "family": "silicate glasses and oxynitrides", "design": {"base": "Si", "second": "P", "second_percent": 22, "third": null, "third_percent": 0, "fourth": null, "fourth_percent": 0, "nitrogen": 0}, "nominal_atomic_percent": {"O": 67.85, "P": 7.07, "Si": 25.08}, "method": "One cell of this glass, which learned potentials quenched from the melt and DFT then relaxed. One cell's values scatter about the glass's. Springs kept the hot anions from pairing. So fast a quench leaves more disorder than a real glass has, and the composition may really crystallise or unmix. VASP then calculated the cells in r²SCAN+rVV10 at one k-point, without spin. A cell counts as relaxed if no force is over 0.15 eV/Å. A learned potential proposes how the ions follow a strain or a field, and directions in which it slides are pinned. That can leave one cell's modulus a fifth too high. The moduli are Voigt's averages, an upper bound. Neighbours are counted within 1.32 times the cation's usual distance to its three nearest anions, and their means are over the cations. The mean bond length averages each kind of bond's median. The formation energy is from the elements' crystals and molecules, whose runs had their own cutoff and k-meshes, with no correction. The electrons' responses are plain r²SCAN's. The spectrum is of independent electrons on a finer mesh, with the empty bands raised by HSE06's shift. Tauc's line is fitted where α is 30,000 to 200,000 per cm, and no gap is given where it ends well below the cells' lowest transitions. The index is at 633 nm, from ε∞ in a finite field, with that spectrum's dispersion.", "check_against_measurements": {"summary": "Against measurements on dense films and bulk glasses of oxides and oxynitrides, this method's mean error, and its root-mean-square error in a change, were: density 1% low and 5% (45 cases); Young's modulus 18% low and 21% (29 cases); index 1% high and 3% (34 cases); dielectric constant κ 3% low and 37% (76 cases); Tauc gap 13% low and 23% (31 cases, and 1 with no value). Over amorphous materials of all sorts, they were 1% high and 2% for 50 bond lengths, and 1% high and 13% for 53 coordination numbers. No formation energy or thermal conductivity was compared.", "properties": {"density": {"bar": "met", "least_change_taken_as_resolved": "12%"}, "Young's modulus": {"bar": "missed, with an error in a change of 21% (23% among films), against a bar of 11% and 64% for predicting no change", "least_change_taken_as_resolved": "26%"}, "refractive index": {"bar": "missed, with an error in a change of 4.1% among films, against a bar of 3.5% and 19% for predicting no change", "least_change_taken_as_resolved": "7%"}, "dielectric constant κ": {"bar": "missed, with an error in a change of 37% (45% among films), against a bar of 15% and 90% for predicting no change", "least_change_taken_as_resolved": "45%"}, "Tauc gap": {"bar": "missed, with an error in a change of 23%, against a bar of 9% and 39% for predicting no change", "least_change_taken_as_resolved": "26%"}, "mean bond length": {"bar": "missed, with an error in a change of 2.7% among films, against a bar of 2% and 22% for predicting no change", "least_change_taken_as_resolved": "4%"}, "mean coordination number": {"bar": "missed, with an error in a change of 13% (15% among films), against a bar of 10% and 69% for predicting no change", "least_change_taken_as_resolved": "17%"}}}, "atoms_in_the_cell": {"O": 70, "P": 8, "Si": 25}, "density_g_per_cm3": 2.355, "youngs_modulus_gpa": 55.083, "mean_coordination": 4.03, "mean_bond_length_angstrom": 1.601, "formation_energy_ev_per_atom": -2.761, "static_dielectric_constant": 4.09, "refractive_index": 1.491, "tauc_gap_ev": 7.729, "bulk_modulus_gpa": 36.443, "shear_modulus_gpa": 22.067, "electronic_dielectric_constant": 2.199, "hse06_gap_between_levels_at_gamma_ev": 6.431, "failures": [], "structure_from_the_learned_potential": {"cubic_cell_side_angstrom": 11.342, "positions_angstrom": {"O": [[6.744, 10.264, 0.313], [0.104, 6.696, 7.624], [2.444, 10.136, 2.521], [10.721, 9.894, 5.971], [8.881, 7.099, 8.463], [8.06, 6.503, 3.351], [4.637, 5.066, 7.838], [8.808, 4.238, 1.738], [4.628, 5.738, 11.153], [0.494, 5.173, 5.18], [7.961, 1.945, 0.75], [2.777, 9.396, 6.664], [5.1, 4.965, 2.299], [4.27, 7.182, 6.239], [5.897, 10.682, 9.224], [9.97, 0.204, 7.717], [2.19, 5.288, 7.107], [2.689, 4.671, 9.591], [7.257, 9.96, 4.86], [10.772, 6.871, 10.231], [4.64, 9.013, 10.735], [9.351, 4.555, 4.253], [1.604, 6.435, 2.872], [7.815, 3.716, 8.326], [7.649, 8.85, 2.272], [2.609, 9.628, 9.165], [10.13, 0.377, 10.24], [7.651, 9.207, 7.29], [3.174, 2.896, 7.677], [1.025, 10.89, 7.669], [10.447, 6.785, 3.734], [9.255, 7.101, 1.024], [3.381, 0.209, 7.712], [6.643, 4.199, 0.274], [0.991, 1.038, 2.626], [5.309, 9.562, 6.448], [8.883, 6.514, 5.771], [3.962, 7.446, 8.77], [10.149, 4.824, 8.653], [0.489, 7.729, 1.147], [2.927, 1.537, 9.87], [11.1, 3.452, 2.622], [3.051, 0.772, 0.98], [7.234, 0.118, 2.52], [5.117, 9.795, 2.311], [3.352, 7.816, 1.858], [9.662, 0.097, 1.45], [0.74, 10.865, 0.53], [6.398, 6.945, 7.745], [9.044, 3.822, 10.573], [5.358, 1.712, 8.525], [2.3, 3.266, 3.01], [10.658, 9.25, 8.549], [8.993, 2.025, 3.175], [7.967, 0.933, 9.085], [3.812, 8.852, 4.29], [10.072, 9.278, 11.287], [3.742, 3.348, 0.216], [6.751, 3.809, 3.871], [9.966, 2.395, 8.795], [4.697, 2.512, 2.925], [6.672, 6.731, 1.143], [1.328, 7.357, 5.39], [4.169, 4.082, 4.464], [7.096, 8.449, 9.763], [2.37, 7.644, 10.942], [2.184, 5.464, 0.747], [3.121, 1.667, 4.863], [1.309, 2.606, 0.582], [6.794, 0.137, 6.87]], "P": [[9.168, 6.124, 4.399], [3.43, 2.73, 3.927], [9.089, 3.777, 9.018], [9.503, 0.928, 8.97], [2.443, 10.333, 7.822], [5.387, 3.907, 3.399], [10.866, 10.129, 7.393], [6.81, 10.014, 6.234]], "Si": [[3.729, 1.628, 8.473], [5.795, 5.432, 0.87], [4.046, 8.713, 5.832], [3.701, 9.122, 2.704], [6.105, 9.563, 10.372], [8.075, 3.532, 0.505], [6.654, 10.069, 1.934], [4.84, 6.649, 7.667], [10.322, 6.492, 8.738], [1.987, 7.028, 1.281], [9.53, 3.548, 3.011], [6.493, 0.57, 8.408], [7.961, 7.315, 1.944], [3.258, 4.853, 11.09], [1.8, 11.319, 1.687], [0.68, 6.468, 4.13], [8.452, 1.025, 2.017], [3.38, 8.339, 9.98], [7.541, 7.909, 8.296], [2.778, 2.068, 0.049], [10.496, 10.777, 0.248], [1.007, 6.117, 6.429], [10.523, 7.735, 0.236], [1.024, 2.604, 2.202], [3.154, 4.468, 8.057]]}}, "structure_relaxed_by_dft": {"cubic_cell_side_angstrom": 11.342, "positions_angstrom": {"O": [[6.745, 10.267, 0.324], [0.112, 6.689, 7.624], [2.434, 10.128, 2.52], [10.751, 9.856, 5.982], [8.885, 7.083, 8.452], [8.054, 6.513, 3.345], [4.641, 5.056, 7.846], [8.821, 4.25, 1.711], [4.612, 5.754, 11.152], [0.478, 5.172, 5.182], [7.933, 1.962, 0.751], [2.787, 9.379, 6.692], [5.106, 4.97, 2.291], [4.264, 7.165, 6.239], [5.901, 10.667, 9.224], [9.984, 0.185, 7.711], [2.192, 5.27, 7.103], [2.689, 4.661, 9.589], [7.237, 9.946, 4.861], [10.762, 6.866, 10.237], [4.661, 8.984, 10.737], [9.349, 4.581, 4.234], [1.57, 6.425, 2.864], [7.836, 3.72, 8.275], [7.656, 8.868, 2.286], [2.632, 9.63, 9.181], [10.14, 0.379, 10.225], [7.657, 9.207, 7.286], [3.174, 2.882, 7.674], [1.032, 10.863, 7.691], [10.43, 6.81, 3.767], [9.25, 7.11, 1.025], [3.382, 0.201, 7.721], [6.646, 4.233, 0.257], [0.99, 1.046, 2.636], [5.313, 9.534, 6.469], [8.832, 6.507, 5.77], [3.944, 7.433, 8.767], [10.16, 4.816, 8.657], [0.483, 7.748, 1.144], [2.935, 1.532, 9.88], [11.107, 3.467, 2.631], [3.051, 0.777, 0.999], [7.225, 0.134, 2.53], [5.113, 9.792, 2.318], [3.345, 7.802, 1.881], [9.649, 0.12, 1.426], [0.736, 10.88, 0.53], [6.39, 6.959, 7.766], [9.022, 3.802, 10.54], [5.364, 1.705, 8.543], [2.314, 3.268, 3.013], [10.651, 9.239, 8.555], [8.991, 2.046, 3.16], [7.979, 0.913, 9.07], [3.807, 8.867, 4.303], [10.063, 9.287, 11.276], [3.743, 3.353, 0.223], [6.763, 3.828, 3.858], [9.967, 2.389, 8.776], [4.714, 2.522, 2.92], [6.663, 6.76, 1.142], [1.341, 7.351, 5.391], [4.186, 4.086, 4.456], [7.134, 8.46, 9.771], [2.368, 7.653, 10.956], [2.168, 5.466, 0.739], [3.148, 1.674, 4.86], [1.311, 2.614, 0.586], [6.777, 0.12, 6.869]], "P": [[9.147, 6.138, 4.402], [3.446, 2.733, 3.923], [9.095, 3.77, 8.99], [9.513, 0.919, 8.954], [2.454, 10.325, 7.838], [5.4, 3.917, 3.39], [10.878, 10.112, 7.399], [6.802, 10.003, 6.238]], "Si": [[3.735, 1.622, 8.481], [5.789, 5.458, 0.86], [4.044, 8.701, 5.841], [3.695, 9.121, 2.713], [6.12, 9.557, 10.381], [8.068, 3.544, 0.486], [6.65, 10.081, 1.948], [4.837, 6.641, 7.671], [10.33, 6.488, 8.738], [1.977, 7.031, 1.278], [9.531, 3.567, 2.997], [6.492, 0.558, 8.41], [7.957, 7.335, 1.942], [3.25, 4.853, 11.091], [1.792, 11.322, 1.696], [0.667, 6.473, 4.136], [8.442, 1.037, 2.011], [3.387, 8.33, 9.988], [7.554, 7.91, 8.298], [2.781, 2.068, 0.057], [10.493, 10.786, 0.24], [1.015, 6.108, 6.43], [10.516, 7.746, 0.234], [1.029, 2.613, 2.21], [3.158, 4.453, 8.056]]}}, "run_times": ["melt and quench on the learned potential PET-MAD-S 1.6, 6 runs (96 to 103 atoms): 3,250 to 7,016 s each on 4 vCPUs (AMD EPYC, Intel Xeon).", "r²SCAN+rVV10 relaxation in VASP, 6 runs (96 to 103 atoms): 324 to 518 s each on 16 vCPUs (AMD EPYC, Intel Xeon).", "r²SCAN response to a field in VASP, 4 runs (96 to 103 atoms): 623 to 1,949 s each on 16 vCPUs (AMD EPYC, Intel Xeon).", "r²SCAN response to a field in VASP (again, by damped steps, as the Born charges had missed their sum rule), 3 runs (99 to 103 atoms): 948 to 2,749 s each on 16 vCPUs (AMD EPYC, Intel Xeon).", "r²SCAN+rVV10 force constants in VASP, 4 runs (96 to 103 atoms): 485 to 705 s each on 16 vCPUs (AMD EPYC, Intel Xeon).", "r²SCAN+rVV10 elastic constants in VASP, 6 runs (96 to 103 atoms): 597 to 1,178 s each on 16 vCPUs (AMD EPYC).", "HSE06 levels in VASP, 4 runs (96 to 103 atoms): 113 to 207 s each on 16 vCPUs (AMD EPYC, Intel Xeon).", "r²SCAN optical spectrum in VASP, 4 runs (96 to 103 atoms): 426 to 812 s each on 16 vCPUs (AMD EPYC, Intel Xeon)."]}